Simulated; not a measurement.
{"material": "Mg₂Au on ZnO(10-10)", "family": "contacts to zinc oxide and gallium oxide", "design": {"semiconductor": "ZnO", "face": "(10-10)", "contact": "Mg2Au"}, "name": "Mg₂Au on ZnO(10-10)", "semiconductor": "ZnO", "semiconductor_face": "(10-10)", "contact": "Mg2Au", "contact_structure": "relaxed from COD 1510233", "contact_space_group": "Pnma", "spin": "none, so any magnetic order is left out", "terminating_element": null, "segregated_element": null, "method": "Periodic cells of alternating semiconductor and contact, each with two interfaces and its own orientation of the contact, which takes the strain. The learned potential PET-MAD chose each cell's endings and arrangement. Our DFT code then relaxed all but the semiconductor's middle in r²SCAN (PAW, 480 eV). A barrier joins r²SCAN's Fermi level to the bulk's HSE06 band edges through the electrostatic potential in that middle, with spin–orbit coupling in the valence edge. It and the interface energy are means of the cell's two interfaces. The interface energy is against the bulk semiconductor and the strained contact, whose strain energy is the learned potential's, at the chemical potentials given, which are in the middle of any range that is left free, and against the pure element for any added atoms. That with no reservoir has each cell at the potentials that favour it least, of those that the two crystals allow. A relaxation has settled once its forces are under 0.12 eV/Å and the next step promises under 0.03 eV, or once they are under 0.35 eV/Å and two steps have gained under 0.03 eV.", "check_against_measurements": {"summary": "This method failed its comparison with measurements on such contacts. Against published electron barriers of 28 contacts on ZnO and β-Ga₂O₃, it was 0.57 eV off (root mean square), and 0.28 eV too low on average. The difference between two contacts was 0.75 eV off, which is worse than the 0.25 eV of predicting none, as it makes barriers vary with the metal far more than measured ones do. Compounds and interface energies are unchecked. That comparison came before the search was made to favour stoichiometric faces, and a rerun of most of its cases was still worse than predicting none. The calculated gaps of ZnO and β-Ga₂O₃ are only 2.50 and 4.19 eV, against a measured 3.35 (as quoted in Allen's thesis, University of Canterbury, 2008) and 4.88 (as quoted by Mock et al., Physical Review B 96, 245205, 2017), so hole barriers are probably too low. So these values are this method's, and aren't known to be a real contact's.", "properties": {}}, "notes": ["every interface is clean and at 0 K; the search lets the outer 3 to 4 Å of each crystal mix, which for a reactive metal can take up most or all of the contact, as that may be only 11 Å thick", "the search is short and can miss the lowest arrangement, and the barriers have no image lowering or band bending", "the k-mesh is shifted to leave out the zone's centre, so states at a band's very edge aren't sampled; a negative barrier means that the Fermi level lies in the band, and its size is rough", "VASP supplied the band edges' small steps from the k-mesh to the true extrema, and the spin–orbit shift", "in choosing the cells, any more or less O than a stoichiometric face has was priced at whichever end of the semiconductor's range of chemical potentials favours it least"], "caution": "Some of these results are doubtful; see the notes after them.", "electron_barrier_eV": -0.11, "hole_barrier_eV": 2.61, "hse06_band_gap_eV": 2.5, "interface_energy_J_per_m2": -2.61, "interface_energy_with_no_reservoir_J_per_m2": -0.94, "values_are": "means over the cells", "cells_without_a_result": 0, "barrier_standard_error_eV": 0.27, "barrier_standard_error_is": "from the 0.27 eV by which such a contact's cells usually scatter", "chemical_potentials_against_the_elements_eV": {"Zn": -1.64, "O": -1.64, "Mg": -0.39, "Au": -0.78}, "cells": [{"contact_face": "(010)", "contact_strains_percent": [6.3, -6.3], "area_angstrom2": 50.8, "formula": "Au14Mg30O47Zn41", "electron_barrier_eV": -0.11, "hole_barrier_eV": 2.61, "interface_energy_J_per_m2": -2.61, "rough_electron_barriers_at_the_semiconductors_upper_and_lower_faces_from_the_field_in_its_middle_eV": [-0.24, 0.02], "k_mesh": [4, 4, 1], "largest_force_eV_per_angstrom": 0.057, "relaxation_settled": true, "thickest_mixed_layer_angstrom": 2.8, "contact_atoms": 44, "contact_atoms_over_3.6_angstrom_from_the_semiconductors": 26, "structure_from_the_learned_potential": {"lattice_angstrom": [[3.239, 5.226, 0.0], [-6.478, 5.226, 0.0], [1.244, -4.183, 36.898]], "species": ["Au", "Mg", "Au", "Mg", "Mg", "Mg", "Au", "Au", "Mg", "O", "Mg", "Mg", "O", "Zn", "O", "O", "Mg", "O", "Zn", "O", "Zn", "Mg", "O", "Zn", "O", "Zn", "O", "O", "Zn", "O", "O", "O", "Zn", "Zn", "Zn", "Zn", "O", "Zn", "O", "Zn", "O", "Zn", "O", "Zn", "O", "Zn", "O", "Zn", "O", "Zn", "O", "Zn", "O", "Zn", "O", "Zn", "O", "Zn", "O", "Zn", "O", "Zn", "O", "Zn", "O", "Zn", "O", "Zn", "O", "Zn", "O", "Zn", "O", "Zn", "O", "Zn", "O", "Zn", "O", "Zn", "O", "Zn", "O", "Zn", "Zn", "Zn", "O", "O", "O", "O", "Zn", "Zn", "O", "O", "Zn", "Zn", "Mg", "Mg", "O", "O", "O", "Zn", "O", "Mg", "Mg", "Mg", "Au", "Au", "Mg", "Mg", "Au", "Mg", "Mg", "Au", "Au", "Au", "Mg", "Mg", "Mg", "Mg", "Au", "Mg", "Au", "Mg", "Mg", "Mg", "Au", "Au", "Mg", "Mg", "Mg", "Mg"], "cartesian_positions_angstrom": [[0.415, 2.315, -14.59], [-1.173, 4.659, -14.409], [-2.868, 8.635, -14.351], [-0.209, 7.753, -14.351], [1.965, 5.508, -14.088], [-4.258, 5.594, -13.815], [-1.433, 2.732, -12.47], [-0.028, 5.752, -12.325], [1.42, 2.86, -12.113], [-4.029, 6.357, -12.027], [-2.224, 7.358, -12.012], [-4.739, 5.241, -10.437], [-1.706, 8.44, -10.427], [1.618, 5.259, -10.243], [1.59, 3.266, -10.216], [-1.636, 3.151, -10.146], [-1.558, 5.054, -10.068], [0.079, 0.584, -9.458], [-0.093, 7.801, -9.398], [-3.189, 5.824, -9.342], [-3.254, 7.824, -9.303], [0.001, 2.552, -9.283], [0.02, 5.824, -9.234], [-3.216, 10.442, -7.517], [-3.271, 3.22, -7.51], [-3.247, 5.202, -7.454], [-3.242, 8.463, -7.472], [-0.002, 3.212, -7.444], [0.021, 5.187, -7.358], [-4.863, 5.851, -6.556], [1.665, 5.849, -6.547], [-1.629, 5.838, -6.526], [-1.65, 2.608, -6.543], [-1.622, 7.822, -6.525], [-4.857, 7.832, -6.509], [-1.623, 5.22, -4.642], [-1.624, 3.242, -4.683], [-4.861, 5.231, -4.664], [-1.62, 8.478, -4.679], [1.627, 5.235, -4.656], [1.621, 3.255, -4.667], [-3.239, 2.62, -3.74], [0.0, 5.866, -3.74], [-3.239, 7.846, -3.74], [-3.239, 5.866, -3.74], [0.0, 2.62, -3.74], [0.0, 0.64, -3.74], [0.0, 5.233, -1.87], [0.0, 3.253, -1.87], [-3.239, 5.233, -1.87], [-3.239, 3.253, -1.87], [0.0, 0.008, -1.87], [-3.239, 8.479, -1.87], [-1.619, 2.62, -0.935], [1.619, 5.866, -0.935], [-1.619, 7.846, -0.935], [-1.619, 5.866, -0.935], [1.619, 2.62, -0.935], [-4.858, 5.866, -0.935], [1.619, 5.233, 0.935], [1.619, 3.253, 0.935], [-1.619, 5.233, 0.935], [-1.619, 3.253, 0.935], [-4.858, 5.233, 0.935], [-1.619, 8.479, 0.935], [0.0, 2.62, 1.87], [0.0, 0.64, 1.87], [-3.239, 2.62, 1.87], [0.0, 5.866, 1.87], [-3.239, 7.846, 1.87], [-3.239, 5.866, 1.87], [0.0, 0.008, 3.74], [-3.239, 8.479, 3.74], [0.0, 5.233, 3.74], [0.0, 3.253, 3.74], [-3.239, 5.233, 3.74], [-3.239, 3.253, 3.74], [1.618, 2.616, 4.651], [-4.859, 5.861, 4.682], [-1.62, 2.626, 4.655], [1.623, 5.87, 4.67], [-1.619, 7.843, 4.654], [-1.62, 5.862, 4.685], [1.645, 5.219, 6.502], [-1.622, 5.23, 6.536], [-4.86, 5.211, 6.522], [-1.634, 8.453, 6.553], [-1.621, 3.246, 6.543], [1.62, 3.238, 6.544], [0.029, 5.86, 7.445], [-0.004, 7.849, 7.459], [-3.252, 7.795, 7.457], [-3.259, 5.822, 7.493], [0.012, 0.62, 7.503], [-0.003, 2.613, 7.453], [0.188, 5.282, 9.298], [-3.301, 10.351, 9.303], [-3.151, 5.239, 9.354], [-3.215, 3.276, 9.354], [-3.279, 8.389, 9.356], [-0.054, 3.236, 9.35], [-1.654, 2.363, 10.122], [-1.536, 5.962, 10.109], [-1.607, 7.925, 10.312], [1.561, 2.82, 10.424], [-0.997, 5.137, 11.719], [-4.962, 5.52, 11.462], [1.643, 5.515, 11.549], [0.562, 7.285, 13.457], [-3.36, 6.503, 13.451], [-1.756, 8.688, 13.468], [1.059, 3.772, 13.63], [0.026, 0.676, 13.742], [-1.588, 4.492, 14.091], [-4.899, 6.849, 15.784], [1.289, 5.626, 15.882], [-3.258, 8.936, 15.836], [-3.598, 4.34, 15.87], [-0.809, 2.881, 16.027], [-1.347, 6.518, 15.885], [-1.695, 8.577, 18.039], [-6.359, 5.87, 18.11], [-1.67, 4.45, 18.167], [-3.45, 6.55, 18.106], [0.515, 7.005, 18.174], [1.03, 3.835, 18.19], [-4.969, 6.842, 20.414], [1.343, 5.59, 20.517], [-3.253, 8.864, 20.237], [-3.554, 4.397, 20.252], [-0.916, 2.91, 20.401], [-1.292, 6.405, 20.429]]}, "structure_relaxed_in_r2scan": {"lattice_angstrom": [[3.239, 5.226, 0.0], [-6.478, 5.226, 0.0], [1.245, -4.21, 36.983]], "species": ["Au", "Mg", "Au", "Mg", "Mg", "Mg", "Au", "Au", "Mg", "O", "Mg", "Mg", "O", "Zn", "O", "O", "Mg", "O", "Zn", "O", "Zn", "Mg", "O", "Zn", "O", "Zn", "O", "O", "Zn", "O", "O", "O", "Zn", "Zn", "Zn", "Zn", "O", "Zn", "O", "Zn", "O", "Zn", "O", "Zn", "O", "Zn", "O", "Zn", "O", "Zn", "O", "Zn", "O", "Zn", "O", "Zn", "O", "Zn", "O", "Zn", "O", "Zn", "O", "Zn", "O", "Zn", "O", "Zn", "O", "Zn", "O", "Zn", "O", "Zn", "O", "Zn", "O", "Zn", "O", "Zn", "O", "Zn", "O", "Zn", "Zn", "Zn", "O", "O", "O", "O", "Zn", "Zn", "O", "O", "Zn", "Zn", "Mg", "Mg", "O", "O", "O", "Zn", "O", "Mg", "Mg", "Mg", "Au", "Au", "Mg", "Mg", "Au", "Mg", "Mg", "Au", "Au", "Au", "Mg", "Mg", "Mg", "Mg", "Au", "Mg", "Au", "Mg", "Mg", "Mg", "Au", "Au", "Mg", "Mg", "Mg", "Mg"], "cartesian_positions_angstrom": [[0.46, 2.359, -14.641], [-1.156, 4.677, -14.455], [-2.886, 8.639, -14.388], [-0.189, 7.826, -14.395], [1.988, 5.559, -14.13], [-4.25, 5.608, -13.816], [-1.516, 2.878, -12.455], [0.018, 5.788, -12.361], [1.388, 2.864, -12.115], [-4.041, 6.369, -12.023], [-2.235, 7.393, -12.03], [-4.735, 5.251, -10.442], [-1.706, 8.449, -10.419], [1.615, 5.264, -10.253], [1.575, 3.277, -10.215], [-1.629, 3.188, -10.071], [-1.553, 5.084, -10.093], [0.081, 0.595, -9.457], [-0.092, 7.816, -9.395], [-3.189, 5.838, -9.339], [-3.261, 7.841, -9.316], [0.002, 2.56, -9.269], [0.019, 5.841, -9.238], [-3.216, 10.444, -7.534], [-3.278, 3.228, -7.485], [-3.243, 5.206, -7.47], [-3.241, 8.468, -7.466], [0.007, 3.217, -7.423], [0.021, 5.194, -7.382], [-4.861, 5.853, -6.554], [1.666, 5.853, -6.548], [-1.627, 5.841, -6.522], [-1.651, 2.614, -6.549], [-1.626, 7.821, -6.526], [-4.849, 7.832, -6.506], [-1.622, 5.218, -4.653], [-1.624, 3.24, -4.674], [-4.861, 5.23, -4.677], [-1.621, 8.477, -4.668], [1.627, 5.238, -4.67], [1.621, 3.258, -4.656], [-3.239, 2.62, -3.74], [0.0, 5.866, -3.74], [-3.239, 7.846, -3.74], [-3.239, 5.866, -3.74], [0.0, 2.62, -3.74], [0.0, 0.64, -3.74], [0.0, 5.233, -1.87], [0.0, 3.253, -1.87], [-3.239, 5.233, -1.87], [-3.239, 3.253, -1.87], [0.0, 0.008, -1.87], [-3.239, 8.479, -1.87], [-1.619, 2.62, -0.935], [1.619, 5.866, -0.935], [-1.619, 7.846, -0.935], [-1.619, 5.866, -0.935], [1.619, 2.62, -0.935], [-4.858, 5.866, -0.935], [1.619, 5.233, 0.935], [1.619, 3.253, 0.935], [-1.619, 5.233, 0.935], [-1.619, 3.253, 0.935], [-4.858, 5.233, 0.935], [-1.619, 8.479, 0.935], [0.0, 2.62, 1.87], [0.0, 0.64, 1.87], [-3.239, 2.62, 1.87], [0.0, 5.866, 1.87], [-3.239, 7.846, 1.87], [-3.239, 5.866, 1.87], [0.0, 0.008, 3.74], [-3.239, 8.479, 3.74], [0.0, 5.233, 3.74], [0.0, 3.253, 3.74], [-3.239, 5.233, 3.74], [-3.239, 3.253, 3.74], [1.619, 2.616, 4.663], [-4.859, 5.862, 4.67], [-1.62, 2.622, 4.665], [1.623, 5.868, 4.66], [-1.619, 7.84, 4.666], [-1.62, 5.861, 4.673], [1.634, 5.218, 6.506], [-1.622, 5.224, 6.536], [-4.861, 5.208, 6.519], [-1.639, 8.452, 6.546], [-1.626, 3.242, 6.536], [1.611, 3.237, 6.538], [0.018, 5.861, 7.432], [-0.009, 7.848, 7.472], [-3.259, 7.796, 7.472], [-3.256, 5.821, 7.474], [0.007, 0.612, 7.482], [-0.009, 2.608, 7.466], [0.189, 5.281, 9.298], [-3.304, 10.354, 9.294], [-3.159, 5.247, 9.344], [-3.232, 3.279, 9.348], [-3.286, 8.385, 9.355], [-0.074, 3.239, 9.34], [-1.668, 2.352, 10.118], [-1.535, 5.947, 10.111], [-1.616, 7.913, 10.327], [1.541, 2.828, 10.423], [-1.037, 5.082, 11.727], [-4.974, 5.518, 11.449], [1.614, 5.519, 11.572], [0.526, 7.301, 13.445], [-3.371, 6.507, 13.46], [-1.821, 8.732, 13.415], [1.081, 3.835, 13.654], [0.025, 0.755, 13.748], [-1.592, 4.495, 14.15], [-4.848, 6.856, 15.81], [1.323, 5.676, 15.945], [-3.256, 8.956, 15.867], [-3.592, 4.336, 15.9], [-0.751, 2.918, 16.066], [-1.342, 6.521, 15.932], [-1.724, 8.602, 18.071], [-6.347, 5.904, 18.161], [-1.625, 4.503, 18.227], [-3.455, 6.573, 18.142], [0.532, 7.057, 18.211], [1.076, 3.88, 18.226], [-4.934, 6.852, 20.499], [1.368, 5.639, 20.539], [-3.245, 8.897, 20.288], [-3.552, 4.408, 20.26], [-0.899, 2.928, 20.417], [-1.257, 6.434, 20.477]]}}], "notes_on_the_results": {"notes": ["in cell 1 one or more of the contact's atoms have at least four O neighbours, as in their oxide, which the mixed layer's thickness can miss; the barrier is that of this reacted interface", "in cell 1 the two interfaces together hold much more O than the semiconductor's formula gives, as the search could add and remove atoms; a real contact with less O to draw on could have another barrier", "at electron barriers under 0.37 eV the Fermi level is inside r²SCAN's own conduction band, whose electrons may hold the barrier up", "in its cell the two crystals have mixed, so the interface isn't abrupt: the barrier there is that of the mixed layer found, and not of the contact's own crystal and face, and the interface energy includes the heat of that reaction, as far as this thin cell and short search let it go", "the search could add or remove atoms at the chemical potentials given, as if from a reservoir, and the interface energy includes what that gained; had the two crystals been their only source, with pure elements left over, the same cells would give −0.94 J/m², or less if those elements reacted in turn"]}, "run_times": ["structure search with the learned potential PET-MAD (132 atoms): 607 s on 16 vCPUs (AMD EPYC).", "r²SCAN relaxation in our DFT code (132 atoms): 198 s on 16 vCPUs (Intel Xeon).", "r²SCAN single point in our DFT code (132 atoms): 272 s on 16 vCPUs (AMD EPYC)."]}